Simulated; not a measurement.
{"formula": "RbSnSb", "space_group": "R3m", "property": "Bader charges", "method": {"name": "r²SCAN+rVV10, with Bader's analysis of the density", "program": "our DFT code", "known_error": "In our tests on over 100 crystals, our DFT code's and VASP's mean charges of an element differed by 0.01 e in the median, and by about 0.3 e at most, in perchlorates, where our DFT code's match a calculation with all the electrons."}, "notes": ["A Bader charge is not an oxidation state: in a salt it's usually smaller, and in an alloy it also counts how the atoms share the space.", "Our own script averages the atoms' charges, and gives any maximum of the density on a bond between two like atoms of a non-metal or metalloid to those atoms.", "The values leave out spin–orbit coupling.", "The remaining notes are on the crystal's structure and ground state.", "Without spin–orbit coupling, a narrow gap in r²SCAN+rVV10 of a compound of Sb, Te, Hg or Tl can be too wide as well as too narrow.", "With spin–orbit coupling a gap in r²SCAN+rVV10 is usually too narrow, so it needn't be nearer the real one than the gap without."], "structure": {"cell": {"a": 4.394, "c": 20.647}, "sites": [["Rb", "3a", 0, 0, 0], ["Sn", "3a", 0, 0, 0.1996], ["Sb", "3a", 0, 0, 0.7974]], "relaxed_in": "r²SCAN+rVV10", "starting_structure": "a calculated one from the Alexandria database"}, "values": {"mean_charges_e": {"Rb": 0.73, "Sn": -0.04, "Sb": -0.69}, "mean_basin_volumes_Å3": {"Rb": 31.6, "Sn": 39.2, "Sb": 44.3}}, "ground_state": {"method": "r²SCAN+rVV10", "program": "our DFT code", "energy_above_hull_meV_per_atom": 0, "magnetic_order": "none"}, "run_times": {"this_property": ["Our DFT code, r²SCAN+rVV10 single point with Bader charges (3 atoms, 392 k-points): 19 s on 4 vCPUs (Intel Xeon)."]}}